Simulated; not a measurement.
{"formula": "KBi2CuS4", "space_group": "Cmc2_1", "property": "point defect", "of": {"defect": "Bi on K's site"}, "method": {"name": "r²SCAN supercell at one k-point, searched from several starting structures in PBEsol, corrected for its size, and set against HSE06's band edges", "program": "VASP 6.6.1, with our DFT code for the band edges and the permittivity, and pydefect 0.10.1 for the correction"}, "notes": ["Charges from +4 to −2 were calculated, in a supercell of 80 atoms whose images lie 12.2 Å apart. There, at one mean-value k-point, away from Γ, VASP relaxed 26 defect structures with PBEsol, and then, with r²SCAN, the best at each charge that the defect held. A relaxation stops, often at its first step in the second functional, once it is predicted to gain under 4 meV more in the first or 8 meV in the second, and that gain is counted. One that runs out of steps may have up to 50 meV left. The size correction (after Kumagai and Oba) uses a static permittivity of 30 to over 200 by axis.", "The band edges are HSE06's, by our DFT code, 1.5 eV apart. Aligned by the mean electrostatic potential, HSE06's valence-band top lies 0.61 eV below r²SCAN's, and its conduction-band bottom 0.01 eV above r²SCAN's, whose gap is 0.87 eV with the supercell's settings. These values leave out spin–orbit coupling, which narrows the ground state's gap by 0.58 eV. Unless it is said below, a deep level stays put while those edges move, so its depth changes by that edge's shift.", "Only the nearest neighbours are listed, so longer bonds may be left out.", "The remaining notes are on the crystal's structure and ground state.", "The ground state's two gaps alone don't show whether spin–orbit coupling has inverted the bands.", "r²SCAN puts Cu's and Ag's filled d levels too high, so such a compound's gap is typically 0.6 to 1.1 eV too narrow, and can close.", "With spin–orbit coupling a gap in r²SCAN is usually too narrow, unless the bands are inverted, so it needn't be nearer the real one than the gap without."], "caution": "Some of these results are doubtful; see the notes after them.", "structure": {"cell": {"a": 4.022, "b": 13.821, "c": 14.33}, "sites": [["K", "4a", 0, 0.1112, 0], ["Bi", "4a", 0, 0.3493, 0.2098], ["Bi", "4a", 0, 0.3817, 0.827], ["Cu", "4a", 0, 0.1486, 0.5262], ["S", "4a", 0, 0.0158, 0.78], ["S", "4a", 0, 0.2546, 0.373], ["S", "4a", 0, 0.2671, 0.6431], ["S", "4a", 0, 0.4289, 0.0065]], "relaxed_in": "r²SCAN", "starting_structure": "a measured one from the Crystallography Open Database"}, "values": {"stable_charges": null, "transition_levels": null, "formation_energy_with_fermi_level_at_valence_band_top_eV": null, "formation_energy_with_fermi_level_in_mid_gap_eV": null}, "ground_state": {"method": "r²SCAN", "program": "our DFT code", "energy_above_hull_meV_per_atom": 1, "magnetic_order": "none"}, "notes_on_the_results": {"notes": ["The defect's levels aren't settled, since at a charge of −2 the whole cell rearranged. Started from the same rearrangement, the perfect supercell gains nothing that matters in PBEsol, so the rearrangement is the defect's own, and reaches too far for this cell.", "The study goes on without counting those runs of the defect, so none of the numbers below is settled. That leaves no calculated state at a charge of −2, though one there may be stable. It may lie far lower, so any formation energy below may be far too high, and any charge beyond those that were calculated is a guess. As the Fermi level rises through the gap, the defect's charge goes from +2 to +1, then 0. (+2/+1) lies 1.42 eV above the valence-band top and 0.08 eV below the conduction-band bottom: its electron traps itself on and around one Bi (one with 5 S neighbours), though it is at the point of spreading. That comes from the closed shell's own orbital, counted from the band edge, which avoids the self-interaction that spreads such a carrier. This level moves with that edge, so HSE06's shift is no part of its depth. In our tests an electron that spreads this far over its neighbours came out up to 1 eV deeper than in HSE06, where that charge often wasn't stable. (+1/0) lies 1.44 eV above the valence-band top and 0.06 eV below the conduction-band bottom.", "At a charge of +2, it has 5 S at 2.58 to 3.16 Å and 3 Cu at 3.53 to 4.04 Å, where K had 7 S at 3.23 to 3.42 Å and 3 Cu at 3.61 to 3.90 Å (of which 2 S are now 3.85 to 3.88 Å away), and lies 0.7 Å off the site. At a charge of 0, it has 5 S at 2.60 to 3.19 Å and 2 Cu at 3.42 to 3.97 Å, where K had 7 S at 3.23 to 3.42 Å and 3 Cu at 3.61 to 3.90 Å (of which 1 Cu is now 4.14 Å away and 2 S are now 3.79 to 4.03 Å away), and lies 0.8 Å off the site, and one S atom has moved 0.7 Å towards the defect's site. At a charge of +1 the defect has the trapped electron. 36% of its orbital is on one Bi, with 15% on another Bi, 5.8 Å away. The first Bi's 5 bonds to S, of 2.58 to 3.16 Å, lengthen by between 0.00 and 0.17 Å.", "Formation energy, not settled: 0.27 eV with the Fermi level in mid-gap (−1.23 eV at the valence-band top and 1.63 eV at the conduction-band bottom), under the conditions of growth that favour the defect most, with chemical potentials, counted from the elements at 0 K, of −0.07 eV for Bi and −2.29 eV for K, in equilibrium with elemental Cu, solid BiCuS₂ from the Materials Project, solid KBiS₂ from the Materials Project and solid K₂Bi₈S₁₃ (structure by analogy). Under the conditions that favour it least, it costs 0.07 eV more. Where the energy is below zero, the defect would form until it had moved the Fermi level.", "At a charge of −2 at least one starting structure didn't settle, or rearranged the whole cell, and is left out.", "These further numbers aren't settled. A state at a charge of −2 isn't counted, since the whole cell rearranged. If it is counted, then by r²SCAN's own states, at +2, +1, 0, −1 and −2, without the trapped one, (+2/−2) lies 0.08 eV below the conduction-band bottom. The distortion that traps the electron costs 0.38 eV, so that its light would peak at 1.04 eV."], "on_the_method": {"known_error": "This sort of defect wasn't checked systematically, but donors' levels deeper than 0.1 eV were 0.4 eV from measured ones on average, and anion vacancies' 0.6 eV; formation energies were 0.5 eV off for Schottky and Frenkel pairs, nearly all in halides, and a like calculation of neutral oxygen vacancies was 0.8 eV off."}}, "run_times": {"this_property": ["Our DFT code, r²SCAN single point (16 atoms, 24 k-points): 19 s on 4 vCPUs (AMD EPYC).", "Our DFT code, HSE06 single point (16 atoms, 40 k-points): 87 s on 32 vCPUs (AMD EPYC).", "Our DFT code, r²SCAN single point with band energies (16 atoms, 54 k-points, bands at 4 k-points): 24 s on 4 vCPUs (AMD EPYC).", "Our DFT code, r²SCAN DFPT Γ-point phonons, permittivity and Born charges with their ground state (16 atoms, 80 k-points, 363-point k-mesh for the density and further k-points of its own for the field's response): 12 s on one H100 GPU.", "Our DFT code, r²SCAN DFPT Γ-point phonons with their ground state (16 atoms, 240 k-points): 2.5 min on 16 vCPUs (AMD EPYC).", "pydefect, finite-size charge corrections, 33 runs: 2 to 5 s each on 4 vCPUs, summing to 82 s.", "Its runs, timed or not, include those on the perfect crystal, and any on an element, but not those behind its hull of competing phases."]}}